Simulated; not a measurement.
{"formula": "Ag6Au2Se3S", "space_group": "C2", "property": "orbital make-up of the electronic states", "method": {"name": "r²SCAN, with Löwdin's projections of the states", "program": "our DFT code", "known_error": "In our tests on 61 crystals, our DFT code and VASP agreed within 0.05 eV on a centre and 1 point on a share nine times in ten, but another choice of orbitals often changes a share by 10 to 60% of itself, and typically moves a centre by 0.1 eV, or by 0.3 for an early metal's d and 0.7 for a metal's p."}, "notes": ["Our DFT code projects the states on free atoms' orbitals, made orthogonal by Löwdin's method, and our own script averages over energy, so counts and shares are approximate.", "A shell's centre is the mean energy of the middle 80% of its filled states, over all its element's atoms, and its marks are the means around their 10% and 90% points. Its count includes its share of the bonds, so a formally empty shell has one too.", "Energies are from the valence-band top, and states are counted down to −12 eV, or −17 for Se 4p and S 3p. A shell may have gaps between its marks, so its centre is a mean and needn't be a level. Weight in a distant band can pull a mark far out, and the centre too.", "The shares of the highest filled and the lowest empty state are means over any states that are degenerate with them. Those within 0.3 eV can differ, since a flatter band nearby can outweigh that state.", "These states are calculated without spin–orbit coupling, which would split Au 5d and Se 4p.", "The remaining notes are on the crystal's structure and ground state.", "r²SCAN puts Cu's and Ag's filled d levels too high, so such a compound's gap is typically 0.6 to 1.1 eV too narrow, and can close."], "caution": "Some of these results are doubtful; see the notes after them.", "structure": {"cell": {"a": 14.075, "b": 9.965, "c": 9.977, "beta": 134.9}, "sites": [["Ag", "2a", 0, 0.0056, 0], ["Ag", "2a", 0, 0.5, 0], ["Ag", "2b", 0, 0.2479, 0.5], ["Ag", "2b", 0, 0.7417, 0.5], ["Ag", "4c", 0.1289, 0.1195, 0.3822], ["Ag", "4c", 0.1297, 0.6216, 0.8708], ["Ag", "4c", 0.2485, 0.3627, 0.3698], ["Ag", "4c", 0.2478, 0.8713, 0.128], ["Au", "4c", 0.1234, 0.745, 0.2478], ["Au", "4c", 0.1263, 0.4953, 0.4998], ["Se", "4c", 0.0184, 0.3521, 0.7859], ["Se", "4c", 0.0187, 0.888, 0.7496], ["Se", "4c", 0.2339, 0.1004, 0.7538], ["S", "4c", 0.2353, 0.13, 0.2258]], "relaxed_in": "r²SCAN", "starting_structure": "a calculated one from the Materials Project"}, "values": {"filled_shells": {"Ag 4d": {"electrons_per_atom": 9.9, "centre_eV": -3.83, "lower_mark_eV": -5.1, "upper_mark_eV": -2.4}, "Au 5d": {"electrons_per_atom": 9.6, "centre_eV": -3.98, "lower_mark_eV": -5.7, "upper_mark_eV": -2.3}, "Se 4p": {"electrons_per_atom": 4.8, "centre_eV": -3.19, "lower_mark_eV": -5.8, "upper_mark_eV": -0.6}, "S 3p": {"electrons_per_atom": 4.9, "centre_eV": -3.46, "lower_mark_eV": -6.0, "upper_mark_eV": -0.7}}, "shares_within_0.3_eV_of_the_valence_band_top_percent": {"Se 4p": 52, "Ag 4d": 25, "S 3p": 11, "Au 5d": 6, "the rest": 6}, "shares_within_0.3_eV_of_the_conduction_band_bottom_percent": {"Se 4p": 13, "Au 5d": 11, "S 3p": 4, "Ag 4d": 3, "the rest": 70}, "shares_of_the_highest_filled_state_percent": {"Se 4p": 58, "Ag 4d": 26, "S 3p": 9, "Au 5d": 4, "the rest": 3}, "shares_of_the_lowest_empty_state_percent": {"Au 5d": 16, "Se 4p": 7, "S 3p": 2, "Ag 4d": 1, "the rest": 74}}, "ground_state": {"method": "r²SCAN", "program": "our DFT code", "energy_above_hull_meV_per_atom": 3, "magnetic_order": "none"}, "notes_on_the_results": {"notes": ["The rest of the states lies in shells that aren't named, such as most elements' outer s, or in no orbital, as between the atoms. At the conduction-band bottom it is so large that the named shells are a poor description. Most metals' empty p shells aren't projected on, so their neighbours' counts and shares take in part of that weight.", "The remaining notes are on the crystal's structure and ground state.", "The ground state's band edges weren't searched for again with spin–orbit coupling, so its gap with that may be too wide."]}, "run_times": {"this_property": ["Our DFT code, r²SCAN single point with density of states (24 atoms, 4×4×4 k-mesh, 8×8×8 k-mesh for the density of states): 4.1 min on 16 vCPUs (AMD EPYC)."]}}